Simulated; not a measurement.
{"formula": "BaLaCoO4", "space_group": "Cm", "property": "magnetocrystalline anisotropy and orbital moments", "method": {"name": "r²SCAN with spin–orbit coupling, by second variation with a local stand-in for r²SCAN's exchange–correlation kernel in the spins' response", "program": "dft", "known_error": "On 20 ferromagnetic metals in our tests, given their measured structures and orders, it had the measured easy direction for 15 and the anisotropy constant within a factor of two for 10, but another order can reverse its sign."}, "notes": ["These values belong to the calculated collinear order, which may well not be the real one, and another order would have others.", "The finest k-mesh has 3,872 points, with 65 empty bands and a smearing of 0.1 eV.", "The remaining notes are on the crystal's structure and ground state.", "r²SCAN+U can choose the wrong magnetic order, or give one to a crystal that really has none.", "With a U, an order of the d orbitals can distort a crystal far more than it really does."], "caution": "The crystal's structure or ground state is in some doubt; see the notes after the results.", "values": {"anisotropy_constant_MJ_per_m3": null}, "structure": {"cell": {"a": 5.547, "b": 5.532, "c": 6.973, "beta": 113.15}, "sites": [["Ba", "2a", 0, 0, 0], ["La", "2a", 0.2861, 0, 0.5625], ["Co", "2a", 0.6467, 0, 0.2872], ["O", "2a", 0.4727, 0, 0.9388], ["O", "2a", 0.7985, 0, 0.601], ["O", "4b", 0.4059, 0.2498, 0.3081]], "relaxed_in": "r²SCAN+U (U = 2.3 eV on Co)", "starting_structure": "a calculated one from the Alexandria database"}, "ground_state": {"method": "r²SCAN+U", "program": "dft", "energy_above_hull_meV_per_atom": 54, "magnetic_order": "ferromagnetic", "kind_of_order_is_decided_in_this_method": false}, "notes_on_the_results": {"notes": ["None of the figures below is given as a value, since it is an oxide or a halide that comes out as a metal, which is often false and then spoils the anisotropy.", "Spin–orbit coupling is added to the collinear state by second variation. In r²SCAN the spin moments within atomic spheres are Co 1.87 μB. This calculation leaves out the U, so its moments and gap differ from the ground state's. The net spin moment gives μ₀M = 0.24 T.", "The easiest direction comes out as [1 0 0.85]. Spins along [1 0 −0.69] cost 0.151 meV per magnetic atom more, and along b, the hardest, 0.482. The barrier between the first two is K = 0.245 MJ/m³, to within about 0.038 from the k-points and their smearing.", "Orbital moments within atomic spheres, in second variation, with the spins along [1 0 0.85] and then along [1 0 −0.69], and positive where parallel to the atom's spin: Co 0.051 and 0.070 μB.", "The remaining notes are on the crystal's structure and ground state.", "The crystal's structure is within 0.1 Å of space group I4mm.", "The crystal's relaxation began in space group I4mm with 7 atoms in the primitive cell, and didn't keep that symmetry.", "The crystal lies 54 meV per atom above another structure of this formula, one built by analogy with a form of BaLaGaO₄, in space group P2_12_12_1.", "The magnetic order is undecided, since the lowest states are too close to rank with confidence.", "The crystal comes out as a metal with its U, which suits insulators: a U favours moments, and an order of charges or orbitals that would open a gap can be missed."]}, "run_times": {"this_property": ["r²SCAN single point with force-theorem magnetic anisotropy, 2 runs (7 atoms, 484 k-points, spin-polarised): 2.4 min and 4.6 min (3,872-point k-mesh for the non-self-consistent bands) on 16 vCPUs (AMD EPYC).", "pymatgen, Ewald sums of magnetic dipoles: 1 s on 4 vCPUs (AMD EPYC).", "Together these used 1.9 vCPU-hours."]}}